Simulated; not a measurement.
{"formula": "EuPuN2", "space_group": "R-3m", "property": "band gap", "method": {"name": "HSE06, without phonons or spin–orbit coupling", "program": "dft"}, "notes": ["HSE06 exaggerates a metal's splitting of the spins, and can make a half-metal of one that really has no such gap, or no moments.", "The calculation keeps the crystal's symmetry, so it could miss a gap that needs orbitals or charges to order, or atoms to pair.", "The remaining notes are on the crystal's structure and ground state.", "r²SCAN can make the volume of a compound of divalent Eu 5% too small.", "A partly filled 5f shell has several states in r²SCAN, and a calculation can end in one that is up to 0.1 eV per atom above the lowest, with another gap and another ranking of the magnetic orders. In our tests, r²SCAN's volumes for metals with moments on plutonium ran from 6% too small to 10% too large.", "The ground state's moments on plutonium are the spins alone, without the orbital moments that spin–orbit coupling brings. The real moments on plutonium, and their order, may be quite different, and in many such metals they vanish.", "r²SCAN can give a metal moments that are too large, or that the real one lacks, and can choose the wrong order."], "caution": "Some of these results are doubtful; see the notes after them.", "structure": {"cell": {"a": 3.535, "c": 17.484}, "sites": [["Eu", "3a", 0, 0, 0], ["Pu", "3b", 0, 0, 0.5], ["N", "6c", 0, 0, 0.2401]], "relaxed_in": "r²SCAN", "starting_structure": "a guess, made by putting other elements into another crystal's structure, and relaxing or resizing it with learned potentials"}, "values": {"band_gap_eV": 0.0, "gap_of_one_spin_eV": 2.29}, "ground_state": {"method": "r²SCAN", "program": "dft", "energy_above_hull_meV_per_atom": 0, "band_gap_eV": 0.0, "band_gap_with_spin_orbit_eV": 0.0, "magnetic_order": "ferromagnetic"}, "notes_on_the_results": {"notes": ["The bands touch, cross or nearly do, so any gap is under 0.05 eV.", "The band edges aren't followed once the gap has closed, so how far the bands overlap or have crossed is unknown.", "It is a half-metal in HSE06: the minority spin has a gap of 2.29 eV, with the Fermi level about 1.5 eV above the gap's lower edge.", "In r²SCAN it is a half-metal too.", "The remaining notes are on the crystal's structure and ground state.", "A distortion to a lower symmetry shifts atoms by up to 0.01 Å, which is averaged out in the structure that is given.", "r²SCAN puts europium's filled 4f states too high, which often closes a gap, and then makes its magnetic order unreliable. In that functional the crystal's electrons nearly fill whole bands, so the real one may well be a semiconductor. DFT can miss strong correlation in the 5f bands of plutonium, so the real states at the Fermi level may be quite different.", "Spin–orbit coupling takes the ground state's density of states at the Fermi level from 0.88 to 1.12 per eV per atom. So large a change may come from a sharp peak, and is then unreliable."], "on_the_method": {"known_error": "In our tests HSE06 and r²SCAN disagreed on which magnets are half-metals, as on Co₂MnSi and Co₂FeSi, and we have no test of one spin's gap against measurement."}}, "run_times": {"this_property": ["HSE06 single point with band energies, 2 runs (4 atoms, 256 k-points, bands at 10 k-points, spin-polarised): 4.8 to 13 min each on 16 vCPUs (Intel Xeon).", "PBEsol+U single point, 3 runs (4 atoms, 32 k-points, spin-polarised): 8 to 15 s each on 4 vCPUs (Intel Xeon), summing to 31 s.", "PBEsol+U search for the lowest filling of the orbitals (4 atoms, 32 k-points, spin-polarised, light settings): 46 s on 4 vCPUs (Intel Xeon).", "HSE06 single point with band energies, with its SCF unconverged, 2 runs (4 atoms, 256 k-points, bands at 10 k-points, spin-polarised): 94 s to 1.7 min each on 16 vCPUs (Intel Xeon).", "Together these used 5.7 vCPU-hours."]}}